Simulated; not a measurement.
{"formula": "Bi3SbO7", "space_group": "P-1", "property": "orbital make-up of the electronic states", "method": {"name": "r²SCAN, with Löwdin's projections of the states", "program": "our DFT code", "known_error": "In our tests on 61 crystals, our DFT code and VASP agreed within 0.05 eV on a centre and 1 point on a share nine times in ten, but another choice of orbitals often changes a share by 10 to 60% of itself, and typically moves a centre by 0.1 eV, or by 0.3 for an early metal's d and 0.7 for a metal's p."}, "notes": ["Our DFT code projects the states on free atoms' orbitals, made orthogonal by Löwdin's method, and our own script averages over energy, so counts and shares are approximate.", "A shell's centre is the mean energy of the middle 80% of its filled states, over all its element's atoms, and its marks are the means around their 10% and 90% points. Its count includes its share of the bonds, so a formally empty shell has one too.", "What a shell has below the lowest energy that is counted, as in the 2s bands of N, O and F, is left out, so its count can be short.", "Energies are from the valence-band top, and states are counted down to −12 eV, or −17 for Bi 6s and Sb 5s. A shell may have gaps between its marks, so its centre is a mean and needn't be a level. Weight in a distant band can pull a mark far out, and the centre too.", "The shares of the highest filled and the lowest empty state are means over any states that are degenerate with them. Those within 0.3 eV can differ, since a flatter band nearby can outweigh that state.", "The rest of the states lies in shells that aren't named, such as most elements' outer s, or in no orbital, as between the atoms.", "These states are calculated without spin–orbit coupling, which would split Bi 6p and Sb 5p.", "The remaining notes are on the crystal's structure and ground state.", "With spin–orbit coupling a gap in r²SCAN is usually too narrow, so it needn't be nearer the real one than the gap without."], "structure": {"cell": {"a": 6.643, "b": 7.032, "c": 7.62, "alpha": 73.5, "beta": 89.24, "gamma": 75.84}, "sites": [["Bi", "2i", 0.2611, 0.543, 0.3678], ["Bi", "2i", 0.2647, 0.4962, 0.8777], ["Bi", "2i", 0.4883, 0.009, 0.2557], ["Sb", "1a", 0, 0, 0], ["Sb", "1b", 0, 0, 0.5], ["O", "2i", 0.0942, 0.9279, 0.2687], ["O", "2i", 0.1118, 0.7026, 0.6189], ["O", "2i", 0.1141, 0.7017, 0.0355], ["O", "2i", 0.2738, 0.0576, 0.524], ["O", "2i", 0.2741, 0.0499, 0.9424], ["O", "2i", 0.4703, 0.3775, 0.1839], ["O", "2i", 0.4722, 0.3381, 0.6371]], "relaxed_in": "r²SCAN", "starting_structure": "a measured one from the Crystallography Open Database"}, "values": {"filled_shells": {"Bi 6s": {"electrons_per_atom": 1.8, "centre_eV": -8.22, "lower_mark_eV": -10.2, "upper_mark_eV": -0.8}, "Bi 6p": {"electrons_per_atom": 1.3, "centre_eV": -3.75, "lower_mark_eV": -5.4, "upper_mark_eV": -1.6}, "Sb 5s": {"electrons_per_atom": 0.7, "centre_eV": -8.3, "lower_mark_eV": -10.0, "upper_mark_eV": -5.5}, "Sb 5p": {"electrons_per_atom": 1.1, "centre_eV": -4.96, "lower_mark_eV": -7.1, "upper_mark_eV": -2.9}, "O 2p": {"electrons_per_atom": 5.0, "centre_eV": -2.71, "lower_mark_eV": -6.2, "upper_mark_eV": -0.9}}, "shares_within_0.3_eV_of_the_valence_band_top_percent": {"O 2p": 73, "Bi 6s": 18, "Bi 6p": 6, "the rest": 3}, "shares_within_0.3_eV_of_the_conduction_band_bottom_percent": {"Bi 6p": 52, "O 2p": 17, "Sb 5s": 11, "Bi 6s": 2, "Sb 5p": 1, "the rest": 17}, "shares_of_the_highest_filled_state_percent": {"O 2p": 74, "Bi 6s": 18, "Bi 6p": 6, "the rest": 2}, "shares_of_the_lowest_empty_state_percent": {"Bi 6p": 52, "O 2p": 16, "Sb 5s": 11, "Bi 6s": 2, "Sb 5p": 1, "the rest": 19}}, "ground_state": {"method": "r²SCAN", "program": "our DFT code", "energy_above_hull_meV_per_atom": 0, "magnetic_order": "none"}, "notes_on_the_results": {"notes": ["The remaining notes are on the crystal's structure and ground state.", "Without spin–orbit coupling, a wide gap in r²SCAN of an oxide of Bi is typically within about 10% of the measured edge of absorption."]}, "run_times": {"this_property": ["Our DFT code, r²SCAN single point with density of states (22 atoms, 4×4×4 k-mesh, 648-point k-mesh for the density of states): 80 s on 16 vCPUs (AMD EPYC)."]}}